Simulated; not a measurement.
{"formula": "CuMnPtS4", "space_group": "Imma", "property": "Bader charges", "method": {"name": "r²SCAN, with Bader's analysis of the density", "program": "our DFT code", "known_error": "In our tests on over 100 crystals, our DFT code's and VASP's mean charges of an element differed by 0.01 e in the median, and by about 0.3 e at most, in perchlorates, where our DFT code's match a calculation with all the electrons."}, "notes": ["Sites are numbered by element in the order of the structure's list, and are given only where an element's atoms differ by 0.05 e or more.", "A Bader charge is not an oxidation state: in a salt it's usually smaller, and in an alloy it also counts how the atoms share the space.", "Our own script averages the atoms' charges, and gives any maximum of the density on a bond between two like atoms of a non-metal or metalloid to those atoms.", "Electrons between the atoms, as in an electride, count as an atom's unless the density has a maximum there.", "The values leave out spin–orbit coupling.", "The remaining notes are on the crystal's structure and ground state.", "r²SCAN can give a metal moments that are too large, or that the real one lacks, and can choose the wrong order."], "caution": "The crystal's structure or ground state is in some doubt; see the notes after the results.", "structure": {"cell": {"a": 6.792, "b": 7.082, "c": 10.235}, "sites": [["Cu", "4e", 0, 0.25, 0.6423], ["Mn", "4c", 0.25, 0.25, 0.25], ["Pt", "4a", 0, 0, 0], ["S", "8h", 0, 0.0152, 0.2336], ["S", "8i", 0.2391, 0.25, 0.0008]], "relaxed_in": "r²SCAN", "starting_structure": "a calculated one from the Alexandria database"}, "values": {"mean_charges_e": {"Cu": 0.6, "Mn": 1.33, "Pt": 0.55, "S": -0.62}, "charges_of_unlike_sites_e": {"S1": -0.7, "S2": -0.54}, "mean_basin_volumes_Å3": {"Cu": 13.9, "Mn": 9.9, "Pt": 15.7, "S": 20.9}}, "ground_state": {"method": "r²SCAN", "program": "our DFT code", "energy_above_hull_meV_per_atom": 0, "magnetic_order": "antiferromagnetic"}, "notes_on_the_results": {"notes": ["The remaining notes are on the crystal's structure and ground state.", "The ground state's bands, in r²SCAN, touch or overlap only slightly, and that functional can close a real gap."]}, "run_times": {"this_property": ["Our DFT code, r²SCAN single point with Bader charges (14 atoms, 384 k-points, spin-polarised): 63 s on 16 vCPUs (AMD EPYC)."]}}